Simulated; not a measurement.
{"formula": "Tl2HgCl2", "space_group": "Cmcm", "property": "band gap", "method": {"name": "HSE06, without phonons or spin–orbit coupling, but for the values that name the coupling", "program": "dft", "known_error": "In our tests on ten halides of Tl or Pb, HSE06 without spin–orbit coupling missed the measured gap by 0.3 eV on average, either way."}, "notes": ["HSE06's band edges were sought on its k-mesh, at points where the ground state's bands lie at or near their edges, and where its own levels pointed to a narrower gap. So a place that symmetry doesn't fix is usually taken from those bands, and is only rough.", "The change that spin–orbit coupling makes to the gap is from HSE06 made self-consistent with it.", "In our tests on five halides of Tl or Pb, HSE06's gap with the coupling was 0.4 to 1.0 eV narrower than the measured one.", "Coordinates of k are in the reciprocal axes of the conventional cell."], "caution": "The crystal's structure or ground state is in some doubt; see the notes after the results.", "structure": {"cell": {"a": 5.209, "b": 19.973, "c": 5.458}, "sites": [["Tl", "4c", 0, 0.0752, 0.25], ["Tl", "4c", 0, 0.2693, 0.25], ["Hg", "4c", 0, 0.4601, 0.25], ["Cl", "4c", 0, 0.6562, 0.25], ["Cl", "4c", 0, 0.852, 0.25]], "relaxed_in": "r²SCAN+rVV10", "starting_structure": "a calculated one from the Alexandria database"}, "values": {"band_gap_eV": 1.39, "gap_type": "indirect", "valence_top_at": "zone-boundary point k = (0, 1, 0)", "conduction_bottom_at": "Γ", "least_direct_gap_eV": 1.62, "least_direct_gap_at": "near k = (0.06, 1, 0)", "band_gap_with_spin_orbit_eV": 1.18, "least_direct_gap_with_spin_orbit_eV": 1.35}, "ground_state": {"method": "r²SCAN+rVV10", "program": "dft", "energy_above_hull_meV_per_atom": 62, "band_gap_eV": 1.28, "band_gap_with_spin_orbit_eV": 1.04, "magnetic_order": "none"}, "notes_on_the_results": {"notes": ["The remaining notes are on the crystal's structure and ground state.", "The crystal's relaxation began in space group P2_1/m with 10 atoms in the primitive cell, and ended within 0.03 Å of the higher symmetry of space group Cmcm.", "The crystal's strongest bonds, judged by their lengths, formed layers before its relaxation, and now form a three-dimensional network."]}, "run_times": {"this_property": ["HSE06 single point with band energies, 2 runs (10 atoms): 20 s (18 k-points, bands at 2 k-points) and 30 s (60 k-points, bands at 7 k-points) on 16 vCPUs (Intel Xeon).", "HSE06+SOC single point with band energies (10 atoms, 18 k-points, bands at 2 k-points): 63 s on 16 vCPUs (Intel Xeon).", "Together these used 30 vCPU-minutes."]}}